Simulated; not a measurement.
{"title": "the dangling bond of (*Ge)₂(*GeH)Ge• taking F from C₂F₆, on Ge(100)-(2×1), with one H on each dimer atom", "sort": "a dangling bond's halogenation", "process": "chemical etching, by neutral molecules or atoms in a vacuum, with no ions, light or solvent", "equation": "(*Ge)₂(*GeH)Ge• + C₂F₆(g) → (*Ge)₂(*GeH)GeF + CF₃(CF₂)(g)", "notation": "A star marks an atom that is bound to the rest of the solid, a dot a dangling bond, and (g) one molecule or atom in the gas.", "surface": "Ge(100)-(2×1), with one H on each dimer atom. On the reacting Ge atom, H was taken off, which leaves a dangling bond.", "molecules": ["C₂F₆, hexafluoroethane"], "series": [{"series": "A dangling bond takes a halogen from a molecule (the surface: Ge(100)-(2×1), with one H on each dimer atom; the site: 1; the atom's end groups: none; the atom's bonds to the solid: 3)", "what_changes": "the etchant", "here": "C₂F₆"}, {"series": "A dangling bond takes a halogen from a molecule (the etchant: C₂F₆; the atom's end groups: none; the atom's bonds to the solid: 3)", "what_changes": "the surface and its site", "here": "Ge(100)-(2×1), with one H on each dimer atom; site 1; (*Ge)₂(*GeH)Ge"}], "method": {"slab": "The slab was cut from the bulk crystal, with 7 atomic layers and an H-capped back. The lowest 2 layers and their H are held. For this record DFT relaxed all but the 32 held atoms of the slab's 79 (Ge₅₆H₂₃), in a periodic cell of 11.31 by 11.31 Å at 90° (1.28 nm²) that is 27.5 Å high. The cell's sides and the held atoms' places were set beforehand, with our DFT code, another plane-wave PAW code.", "dft": "Plane-wave PAW DFT in VASP 6.6.1, with a cutoff of 500 eV, a 2×2 mesh of k-points shifted from Γ by 0.5 and 0.5 of a step, Gaussian smearing of 0.01 eV and a dipole correction. Each gas is one molecule in a box, at the same cutoff. The PAW datasets are VASP's C_GW_new, F_GW_new, Ge_GW, Ge_d and H_GW, whose projectors are applied in real space on slabs. Of an element's two, the one with the d shell as valence is for its atoms in the bonds that the search named, those that leave, those bound to N, O or F before the step, and a gas's. Structures were converged on r²SCAN+rVV10's own forces, to 0.045 eV/Å unless a doubt says otherwise, by our optimiser, in which a learned potential only chooses the next point. Each energy is then a single point from a fresh start, with its total moment held at a whole number. Where a closed shell on a slab had orbitals that polarise easily, or a narrow gap, a start with opposed moments was tried too, and a triplet if that won, if the gap was narrow or, in r²SCAN+rVV10, if one atom had filled and empty levels close together. A molecule with a small gap was tried at other total moments. Other methods began from r²SCAN+rVV10's moments, and on a slab kept an open shell's total. The lowest state is given, and that search can miss a lower one. The values in HSE06-D3(BJ), rev-vdW-DF2 and RPBE are such single points on r²SCAN+rVV10's structures, and not those methods' own minima or saddles. RPBE has no dispersion term, so can put a state that dispersion binds, as it does a large adsorbed molecule, far too high. Short launches in RPBE start each run, seed its spins, and print the charges of r²SCAN+rVV10's orbitals, which they then hold still. Their energies and forces, of which VASP can warn, aren't used. HSE06's exact exchange is on VASP's coarser grid (PRECFOCK = Fast), which by an estimate puts about 1% of such cases off by 0.02 to 0.05 eV, or over 10% of a small value.", "search": "Paths were searched with the potential PET-MAD (PET-MAD-S 1.6, learned from r²SCAN without spin), with D3(BJ) added. From 1 choice of reacting atoms it relaxed 112 poses with the bonds half made, tried to climb from 16 of them to saddles, and drove the bonds from 10 other starts, and found 26 paths, repeats included. One of the lowest paths was then tried in DFT. Each saddle has a negative curvature in DFT, and was followed down on both sides. A lower path, or another reaction altogether, may exist. Any barrier between the gas and the path's start wasn't searched for in DFT. Beside those counts, a second search from 40 new starts, with another learned potential, offered DFT one further path. The path that is given came from it. The lowest product was also sought by a second search, from new starts.", "clusters": "A value “on a cluster” is the slab's in HSE06-D3(BJ), plus the named method's less HSE06-D3(BJ)'s on C2H9F6Ge4, which is cut from each structure around the reacting atoms, with H on its 8 cut bonds. A gas is its own cluster. Those runs are PySCF's, all-electron and scalar-relativistic (X2C), with density fitting and no counterpoise correction. The functionals are in x2c-TZVPPall with added diffuse functions, and the VV10 and rVV10 terms are evaluated on densities that were converged without them. Whatever the cluster leaves out, such as most of a molecule's binding by dispersion, stays the hybrid's. As a test of the cut, the change from r²SCAN+rVV10 to HSE06-D3(BJ) in the barrier differs by 0.01 eV between cluster and slab, or 1% of that value. In six steps of deposition, ωB97M-V's values on a cluster lay a mean 0.07 eV (6%) from its values on the whole slab in our DFT code, mostly binding more, and 0.19 eV (25%) for one adsorption.", "zero_point_terms": "They are harmonic, from the vibrations of 13 atoms at and around the reacting bonds, with all the others held. DFT's are from central differences of 0.03 Å, which soften the turning of an X–H, so that a free H₂'s or HF's reads up to about 200i cm⁻¹. "}, "known_errors": ["For five abstractions of H from silanes and germane by H or Br atoms in the gas, whose measured activation energies are 0.03 to 0.22 eV, r²SCAN+rVV10 and HSE06-D3(BJ) gave no barrier, and CCSD(T) on r²SCAN+rVV10's paths was 67% too low, so all missed our mark. These checks, and any counts of repeated searches, are from calculations in our DFT code, another code. The quickest 26 of 28 steps that were searched afresh in both codes had the same sort of outcome, though in one a search found only a part of the path. Their r²SCAN+rVV10 barriers and other energies differed by a mean 0.018 eV (under 2%), and by at most 0.05 eV but for two reaction energies (0.13 and 0.28 eV), whose searches probably found different products. The other 2 weren't compared.", "In a random 44 steps with a whole barrier, a harder search from another seed moved that by a mean 0.04 eV (3%), and lowered no highest saddle by over 0.05 eV, but in two it found only a barrier 0.3 or 0.5 eV (5 or 48%) higher. Of eight with a partial or stray path, it lowered one by 1.05 eV (75% of those barriers' mean). Of 11 with no barrier, it gave a saddle in one. ", "Energies are electronic ones, extrapolated to no smearing, with no zero-point, thermal or entropy terms and no spin–orbit coupling. They hold for this slab and coverage, and the slab's size wasn't varied for this case."], "doubts": ["Semilocal DFT spreads an unpaired electron too widely, which usually lowers a radical's barriers, and can remove them."], "reacting_bonds": {"mechanism_searched": "The reacting Ge atom takes F from the molecule, whose rest leaves as a radical.", "site_and_mechanism": "directly", "bonds_to_form": ["Ge49–F80"], "bonds_to_break": ["F80–C81"]}, "outcome": "One saddle was found on the path.", "values": [{"quantity": "barrier", "definition": "The energy of the saddle less that of the adsorbed complex. The path itself starts 0.11 eV above the latter, and no barrier between those two was calculated.", "eV": {"r²SCAN+rVV10": 1.32, "HSE06-D3(BJ)": 1.54, "rev-vdW-DF2": 1.11, "RPBE": 1.06, "ωB97M-V on a cluster": 1.75}, "agreement": "The slab's 3 methods with dispersion span 0.43 eV, or 33% of r²SCAN+rVV10's value.", "zero_point_term_to_add_eV": {"r²SCAN+rVV10": -0.09}}, {"quantity": "saddle's energy from the gas", "definition": "The energy of the saddle less that of the reactants apart. It's negative where the saddle lies below the gas's level.", "eV": {"r²SCAN+rVV10": 1.07, "HSE06-D3(BJ)": 1.34, "rev-vdW-DF2": 0.89, "RPBE": 1.24, "ωB97M-V on a cluster": 1.54}, "agreement": "The slab's 3 methods with dispersion agree on the sign, and span 0.45 eV, or 42% of r²SCAN+rVV10's value. RPBE, without dispersion, has the same sign as r²SCAN+rVV10.", "zero_point_term_to_add_eV": {"r²SCAN+rVV10": -0.07}}, {"quantity": "reverse barrier", "definition": "The energy of the saddle less that of the path's end.", "eV": {"r²SCAN+rVV10": 0.86, "HSE06-D3(BJ)": 1.01, "rev-vdW-DF2": 0.57, "RPBE": 0.66, "ωB97M-V on a cluster": 1.18}, "agreement": "The slab's 3 methods with dispersion span 0.44 eV, or 51% of r²SCAN+rVV10's value.", "zero_point_term_to_add_eV": {"r²SCAN+rVV10": -0.01}}, {"quantity": "largest rise", "definition": "Each method's own largest rise from one state to a later one, between the reactants and the products, among the states that it calculated. In r²SCAN+rVV10 it's from the adsorbed complex to the saddle.", "eV": {"r²SCAN+rVV10": 1.32, "HSE06-D3(BJ)": 1.54, "rev-vdW-DF2": 1.11, "RPBE": 1.24, "ωB97M-V on a cluster": 1.75}, "agreement": "The slab's 3 methods with dispersion span 0.43 eV, or 33% of r²SCAN+rVV10's value.", "zero_point_term_to_add_eV": {"r²SCAN+rVV10": -0.09}}, {"quantity": "adsorption energy", "definition": "The energy of the adsorbed complex less that of the reactants apart. It's negative where the gas binds, before it reacts. Only places near the reacting sites were searched.", "eV": {"r²SCAN+rVV10": -0.26, "HSE06-D3(BJ)": -0.21, "rev-vdW-DF2": -0.22, "RPBE": 0.18, "ωB97M-V on a cluster": -0.21}, "agreement": "The slab's 3 methods with dispersion agree on the sign, and span 0.05 eV, or 19% of r²SCAN+rVV10's value. RPBE, without dispersion, has the opposite sign to r²SCAN+rVV10.", "zero_point_term_to_add_eV": {"r²SCAN+rVV10": 0.01}}, {"quantity": "reaction energy", "definition": "The energy of the products apart less that of the reactants apart. It's negative where the step releases energy. The surface after was relaxed from this path's end, and may not be in its lowest form.", "eV": {"r²SCAN+rVV10": 0.48, "HSE06-D3(BJ)": 0.56, "rev-vdW-DF2": 0.55, "RPBE": 0.43, "ωB97M-V on a cluster": 0.61}, "agreement": "The slab's 3 methods with dispersion agree on the sign, and span 0.08 eV, or 17% of r²SCAN+rVV10's value. RPBE, without dispersion, has the same sign as r²SCAN+rVV10.", "zero_point_term_to_add_eV": {"r²SCAN+rVV10": -0.07}}, {"quantity": "reaction energy before anything leaves", "definition": "The energy of the path's end less that of the reactants apart.", "eV": {"r²SCAN+rVV10": 0.21, "HSE06-D3(BJ)": 0.33, "rev-vdW-DF2": 0.33, "RPBE": 0.57, "ωB97M-V on a cluster": 0.36}, "agreement": "The slab's 3 methods with dispersion agree on the sign, and span 0.12 eV, or 57% of r²SCAN+rVV10's value. RPBE, without dispersion, has the same sign as r²SCAN+rVV10.", "zero_point_term_to_add_eV": {"r²SCAN+rVV10": -0.06}}, {"quantity": "desorption energy of what leaves", "definition": "The energy of the products apart less that of the path's end. It includes the surface's relaxation afterwards, and no barrier to it was searched for.", "eV": {"r²SCAN+rVV10": 0.28, "HSE06-D3(BJ)": 0.23, "rev-vdW-DF2": 0.23, "RPBE": -0.14, "ωB97M-V on a cluster": 0.25}, "agreement": "The slab's 3 methods with dispersion agree on the sign, and span 0.05 eV, or 18% of r²SCAN+rVV10's value. RPBE, without dispersion, has the opposite sign to r²SCAN+rVV10.", "zero_point_term_to_add_eV": {"r²SCAN+rVV10": -0.01}}], "rate_constants": {"about": "log₁₀ of rates in s⁻¹ over one saddle at one site, by harmonic transition-state theory. Each takes its method's energies, and r²SCAN+rVV10's quantum vibrations of the atoms that the zero-point terms cover, with those under 50 cm⁻¹ raised to that. The spread is that of the methods with dispersion. It isn't the whole error, since tunnelling, other paths, anharmonic motion and the other atoms' entropy are left out. None is given where a barrier is too low for the theory, or from a molecule that the method binds by under 3kT. They haven't been checked against measurements, and aren't rates of growth or etching.", "tables": [{"of": "From the gas over the saddle. It's for a free site and an ideal gas at 1 Torr, and holds while adsorbed molecules mostly desorb again. None is given where they would mostly fill the site.", "rates": [{"celsius": 25, "log10_per_second": {"r²SCAN+rVV10": -15.7, "HSE06-D3(BJ)": -20.3, "rev-vdW-DF2": -12.8, "RPBE": -18.6, "ωB97M-V on a cluster": -23.7}, "spread_in_decades": 10.9}, {"celsius": 250, "log10_per_second": {"r²SCAN+rVV10": -7.8, "HSE06-D3(BJ)": -10.4, "rev-vdW-DF2": -6.2, "RPBE": -9.5, "ωB97M-V on a cluster": -12.4}, "spread_in_decades": 6.2}, {"celsius": 600, "log10_per_second": {"r²SCAN+rVV10": -3.4, "HSE06-D3(BJ)": -4.9, "rev-vdW-DF2": -2.4, "RPBE": -4.4, "ωB97M-V on a cluster": -6.1}, "spread_in_decades": 3.7}]}, {"of": "From the adsorbed complex over the saddle. The molecule can desorb instead, so this doesn't rank gases by how readily they react.", "rates": [{"celsius": 25, "log10_per_second": {"r²SCAN+rVV10": -8.3, "HSE06-D3(BJ)": -12.0, "rev-vdW-DF2": -4.8, "RPBE": null, "ωB97M-V on a cluster": -15.5}, "spread_in_decades": 10.7}, {"celsius": 250, "log10_per_second": {"r²SCAN+rVV10": 1.0, "HSE06-D3(BJ)": -1.2, "rev-vdW-DF2": 3.0, "RPBE": null, "ωB97M-V on a cluster": -3.1}, "spread_in_decades": 6.1}, {"celsius": 600, "log10_per_second": {"r²SCAN+rVV10": 6.0, "HSE06-D3(BJ)": null, "rev-vdW-DF2": null, "RPBE": null, "ωB97M-V on a cluster": null}}]}, {"of": "Backwards from the path's end over the saddle. The molecule can desorb instead, so this doesn't rank gases by how readily they react.", "rates": [{"celsius": 25, "log10_per_second": {"r²SCAN+rVV10": -2.4, "HSE06-D3(BJ)": -4.9, "rev-vdW-DF2": 2.6, "RPBE": null, "ωB97M-V on a cluster": -7.8}, "spread_in_decades": 10.4}, {"celsius": 250, "log10_per_second": {"r²SCAN+rVV10": 3.8, "HSE06-D3(BJ)": 2.4, "rev-vdW-DF2": 6.7, "RPBE": null, "ωB97M-V on a cluster": 0.8}, "spread_in_decades": 5.9}, {"celsius": 600, "log10_per_second": {"r²SCAN+rVV10": 7.1, "HSE06-D3(BJ)": null, "rev-vdW-DF2": null, "RPBE": null, "ωB97M-V on a cluster": 5.3}}]}]}, "notes": ["A separate search over sites and conformers found no product of this equation alone that lies more than 0.05 eV below this path's."], "states": {"about": "All of these are r²SCAN+rVV10's, unless a key names another method. An atom's number is its place in the cell, and a bonded neighbour is any atom within about 1.3 times the sum of the covalent radii, which at a saddle can be a mere contact. Energies count from the surface before the step, with any arriving gas far away. An imaginary wavenumber is from DFT's curvature along a direction that the optimiser's model gave, so its size is roughly a lower limit. Stiff vibrations are the harmonic ones above 1300 cm⁻¹, of the atoms around the reacting bonds alone. An atom's moment is that within its Voronoi cell. A slab's gap and edges are those of the whole thin slab at its k-points, surface states and underside included, so they aren't the material's own. Those points omit Γ, so they can overstate even the slab's gap, and serve only to compare states. Where a molecule has no bound empty level, its LUMO is a state of its box. The dipole is the whole cell's, and is positive where its positive end is on top. Bader's charges are left out where their basins were doubtful, and on a slab with covalent bonds between like atoms, where their signs can mislead. Hirshfeld's are on another scale, and are usually several times smaller. ", "in_order": [{"state": "the surface before the step", "is": "a minimum", "stiff_vibrations_per_cm": [2075], "bonded_neighbours_Å": {"Ge49": "Ge41 2.46, Ge42 2.46, Ge52 2.52"}, "hirshfeld_charges_e": {"Ge49": 0.01}, "moments_muB": {"cell": 1.0, "Ge49": 0.58}, "gap_eV": {"r²SCAN+rVV10": 0.75, "HSE06-D3(BJ)": 1.09}, "band_edges_from_the_vacuum_eV": {"r²SCAN+rVV10": {"highest_filled": -4.93, "lowest_empty": -4.18}, "HSE06-D3(BJ)": {"highest_filled": -5.11, "lowest_empty": -4.02}}, "dipole_e_Å": -0.04}, {"state": "the arriving gas", "is": "a molecule of C₂F₆", "lengths_Å": {"F80–C81": 1.33}, "stiff_vibrations_per_cm": [1395], "bonded_neighbours_Å": {"F80": "C81 1.33", "C81": "F80 1.33, F83 1.33, F82 1.33, C84 1.55"}, "hirshfeld_charges_e": {"F80": -0.08, "C81": 0.25}, "homo_lumo_gap_eV": {"r²SCAN+rVV10": 9.82, "HSE06-D3(BJ)": 10.63}}, {"state": "the adsorbed complex", "is": "a minimum off the path, the lowest that was found with the gas whole, which may lie at another site", "energy_eV": -0.26, "lengths_Å": {"F80–C81": 1.34, "F80–Ge42": 3.52, "F80–Ge43": 3.56}, "stiff_vibrations_per_cm": [1392, 2076], "bonded_neighbours_Å": {"Ge42": "Ge50 2.45, Ge37 2.46, Ge49 2.46, Ge34 2.48", "Ge43": "Ge35 2.45, Ge51 2.45, Ge54 2.45, Ge34 2.48", "F80": "C81 1.34", "C81": "F83 1.33, F82 1.33, F80 1.34, C84 1.55"}, "hirshfeld_charges_e": {"Ge42": -0.01, "Ge43": -0.01, "F80": -0.06, "C81": 0.26}, "moments_muB": {"cell": 1.0, "Ge49": 0.55}, "gap_eV": {"r²SCAN+rVV10": 0.71, "HSE06-D3(BJ)": 1.05}, "dipole_e_Å": -0.01}, {"state": "the path's start", "is": "a minimum", "energy_eV": -0.14, "lengths_Å": {"Ge49–F80": 3.82, "F80–C81": 1.33}}, {"state": "the saddle", "is": "a saddle", "energy_eV": 1.07, "lengths_Å": {"Ge49–F80": 2.1, "F80–C81": 1.75}, "angles_deg": {"C81–F80–Ge49": 172}, "imaginary_wavenumber_per_cm": 604, "stiff_vibrations_per_cm": [1350, 2077], "bonded_neighbours_Å": {"Ge49": "F80 2.10, Ge41 2.45, Ge42 2.45, Ge52 2.51", "F80": "C81 1.75, Ge49 2.10", "C81": "F82 1.31, F83 1.31, F80 1.75, C84 1.51"}, "hirshfeld_charges_e": {"Ge49": 0.1, "F80": -0.19, "C81": 0.22}, "moments_muB": {"cell": 1.0, "C81": 0.34, "Ge49": 0.26}, "gap_eV": {"r²SCAN+rVV10": 0.74, "HSE06-D3(BJ)": 1.05}, "dipole_e_Å": -0.04}, {"state": "the path's end", "is": "a minimum", "energy_eV": 0.21, "lengths_Å": {"Ge49–F80": 1.78, "F80–C81": 2.82}, "stiff_vibrations_per_cm": [1390, 2089], "bonded_neighbours_Å": {"Ge49": "F80 1.78, Ge41 2.45, Ge42 2.45, Ge52 2.50", "F80": "Ge49 1.78", "C81": "F82 1.32, F83 1.32, C84 1.51"}, "hirshfeld_charges_e": {"Ge49": 0.18, "F80": -0.26, "C81": 0.16}, "moments_muB": {"cell": 1.0, "C81": 0.73}, "gap_eV": {"r²SCAN+rVV10": 1.39, "HSE06-D3(BJ)": 1.76}, "dipole_e_Å": -0.26}, {"state": "the surface after the step", "is": "a minimum", "lengths_Å": {"Ge49–F80": 1.77}, "stiff_vibrations_per_cm": [2090], "bonded_neighbours_Å": {"Ge49": "F80 1.77, Ge41 2.45, Ge42 2.45, Ge52 2.51", "F80": "Ge49 1.77"}, "hirshfeld_charges_e": {"Ge49": 0.18, "F80": -0.26}, "gap_eV": {"r²SCAN+rVV10": 1.39, "HSE06-D3(BJ)": 1.75}, "band_edges_from_the_vacuum_eV": {"r²SCAN+rVV10": {"highest_filled": -5.22, "lowest_empty": -3.83}, "HSE06-D3(BJ)": {"highest_filled": -5.42, "lowest_empty": -3.67}}, "dipole_e_Å": -0.24}, {"state": "the leaving gas", "is": "a molecule of C₂F₅", "stiff_vibrations_per_cm": [1388], "bonded_neighbours_Å": {"C81": "F82 1.32, F83 1.32, C84 1.51"}, "hirshfeld_charges_e": {"C81": 0.15}, "moments_muB": {"molecule": 1.0, "C81": 0.74}, "homo_lumo_gap_eV": {"r²SCAN+rVV10": 3.37, "HSE06-D3(BJ)": 4.39}}]}, "structures": {"about": "Positions in Å of the reacting groups and the atoms that hold them, with the vacuum along +z. The minima and saddles are r²SCAN+rVV10's. The slab is periodic in its plane, so two bonded atoms may be printed a cell apart.", "the path's start": "Ge41 4.33 4.17 14.02; Ge42 7.14 6.99 14.02; Ge49 6.19 5.12 15.31; Ge52 7.97 3.34 15.28; F80 4.73 6.76 18.45; C81 4.34 7.48 19.50; F82 4.60 6.79 20.62; F83 3.03 7.70 19.42; C84 5.10 8.82 19.53; F85 4.88 9.49 18.39; F86 6.41 8.60 19.65; F87 4.69 9.56 20.56", "the saddle": "Ge41 4.30 4.17 14.02; Ge42 7.15 7.01 14.02; Ge49 6.19 5.12 15.25; Ge52 7.97 3.34 15.28; F80 5.57 5.75 17.15; C81 4.92 6.44 18.62; F82 5.19 5.58 19.57; F83 3.63 6.54 18.41; C84 5.64 7.76 18.76; F85 5.44 8.51 17.67; F86 6.94 7.56 18.93; F87 5.18 8.45 19.82", "the path's end": "Ge41 4.29 4.15 14.02; Ge42 7.16 7.02 14.04; Ge49 6.22 5.08 15.21; Ge52 7.99 3.32 15.27; F80 5.81 5.44 16.90; C81 4.67 7.01 18.94; F82 4.93 6.63 20.18; F83 3.37 7.20 18.75; C84 5.53 8.15 18.46; F85 5.38 8.34 17.14; F86 6.81 7.90 18.73; F87 5.20 9.31 19.07"}, "run_times": ["search for the step's paths with the learned potential PET-MAD and D3(BJ) (87 atoms): 1,352 s on 16 vCPUs (AMD EPYC).", "starts for a second search with the learned potential PET-MAD and D3(BJ) (87 atoms): 294 s on 8 vCPUs (AMD EPYC).", "searches for saddles and their ends with a learned potential, and not DFT (87 atoms): 50 s on one shared H100.", "single points on a second search's paths with the learned potential PET-MAD and D3(BJ) (87 atoms): 54 s on 4 vCPUs (Intel Xeon).", "search for the lowest product with the learned potential PET-MAD and D3(BJ) (87 atoms): 130 s on 16 vCPUs (AMD EPYC).", "first guesses at the step's saddles with the learned potential PET-MAD and D3(BJ) (87 atoms): 272 s on 16 vCPUs (AMD EPYC).", "relaxations with a learned potential, and not DFT (80 atoms): 11 s on one shared H100.", "checks of the proposed structures with the learned potential PET-MAD and D3(BJ) (87 atoms): 40 s on 8 vCPUs (Intel Xeon).", "single points of a molecule or a capped cluster in HSE06-D3(BJ), ωB97M-V, r²SCAN+rVV10, in a triple-zeta basis, in PySCF, 4 runs (7 to 14 atoms): 71 to 209 s each on 8 vCPUs (AMD EPYC).", "single points of a molecule or a capped cluster in HSE06-D3(BJ), ωB97M-V, r²SCAN+rVV10, in a triple-zeta basis, in PySCF, 3 runs (21 atoms): 556 to 658 s each on 16 vCPUs (AMD EPYC)."]}